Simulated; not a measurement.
{"formula": "Tl2Ba2CaCu2O8", "space_group": "I4/mmm", "property": "cell", "units": {"volume": "Å³ per atom", "a": "Å", "c": "Å"}, "notes": ["A calculated cell leaves out zero-point and thermal expansion, unless its method names them.", "The starting structure is a calculated one from the Materials Project, with 15 atoms in the primitive cell.", "The ground states with a U are in r²SCAN+U (U = 3 eV on Cu).", "Each ground state has the lowest of a few collinear magnetic orders, which needn't be the real crystal's.", "A method without structure_from relaxed the crystal itself. Its time sums all of its runs on this crystal, with any search of magnetic orders. A method with structure_from starts from that ground state, whose runs its time leaves out, and so does one with relaxed_again_from, which then relaxes the crystal by its own method. Runs on elements and free atoms, which many crystals share, are mostly left out too. Machines differ, so like runs' times can differ severalfold. K-points are counted before symmetry."], "notes_on_several_methods": [{"methods": ["LAK", "MS2", "r²SCAN", "r²SCAN+D3", "r²SCAN+D4", "r²SCAN+rVV10", "SCAN"], "note": "The ground state's runs didn't search the filling of the open d or f shell, so a state of lower energy, perhaps with a gap, may have been missed."}], "calculated": {"the local density approximation": [{"method": "LDA", "program": "our DFT code", "values": {"volume": 13.9, "a": 3.763, "c": 29.444}, "magnetic_order": "none", "vCPU_hours": 0.65, "longest_run": "Our DFT code, LDA single point (30 atoms, 64 k-points, spin-polarised, light settings): 52 s on 4 vCPUs (Intel Xeon)"}], "GGAs": [{"method": "AM05", "program": "VASP 6.6.1", "values": {"volume": 14.65, "a": 3.832, "c": 29.932}, "magnetic_order": "none"}, {"method": "BLYP", "program": "our DFT code", "values": {"volume": 15.94, "a": 3.938, "c": 30.839}, "magnetic_order": "none", "vCPU_hours": 1.2, "longest_run": "Our DFT code, BLYP single point (30 atoms, 64 k-points, spin-polarised, light settings): 68 s on 4 vCPUs (Intel Xeon)"}, {"method": "PBE", "program": "our DFT code", "values": {"volume": 15.26, "a": 3.884, "c": 30.339}, "magnetic_order": "none", "vCPU_hours": 1.2, "longest_run": "Our DFT code, PBE single point (30 atoms, 64 k-points, spin-polarised, light settings): 66 s on 4 vCPUs (Intel Xeon)"}, {"method": "PBEsol", "program": "our DFT code", "values": {"volume": 14.45, "a": 3.814, "c": 29.788}, "magnetic_order": "none", "vCPU_hours": 0.67, "longest_run": "Our DFT code, PBEsol single point (30 atoms, 64 k-points, spin-polarised, light settings): 59 s on 16 vCPUs (Intel Xeon)"}, {"method": "revPBE", "program": "our DFT code", "values": {"volume": 15.78, "a": 3.929, "c": 30.664}, "magnetic_order": "none", "vCPU_hours": 1.3, "longest_run": "Our DFT code, revPBE single point (30 atoms, 200 k-points, spin-polarised): 94 s on 16 vCPUs (Intel Xeon)"}, {"method": "RPBE", "program": "our DFT code", "values": {"volume": 15.97, "a": 3.946, "c": 30.776}, "magnetic_order": "none", "vCPU_hours": 1.4, "longest_run": "Our DFT code, RPBE single point (30 atoms, 200 k-points, spin-polarised): 1.7 min on 16 vCPUs (Intel Xeon)"}], "GGAs with dispersion forces": [{"method": "BEEF-vdW", "program": "VASP 6.6.1", "values": {"volume": 15.55, "a": 3.915, "c": 30.445}, "magnetic_order": "none"}, {"method": "optB86b-vdW", "program": "VASP 6.6.1", "values": {"volume": 14.74, "a": 3.847, "c": 29.875}, "magnetic_order": "none"}, {"method": "optB88-vdW", "program": "VASP 6.6.1", "values": {"volume": 14.95, "a": 3.866, "c": 30.013}, "magnetic_order": "none"}, {"method": "PBE+D3", "program": "our DFT code", "values": {"volume": 14.8, "a": 3.849, "c": 29.971}, "magnetic_order": "none", "vCPU_hours": 1.0, "longest_run": "Our DFT code, PBE+D3 single point (30 atoms, 64 k-points, spin-polarised, light settings): 50 s on 4 vCPUs (Intel Xeon)"}, {"method": "rev-vdW-DF2", "program": "VASP 6.6.1", "values": {"volume": 14.81, "a": 3.853, "c": 29.925}, "magnetic_order": "none"}, {"method": "revPBE+D3", "program": "our DFT code", "values": {"volume": 14.86, "a": 3.857, "c": 29.972}, "magnetic_order": "none", "vCPU_hours": 0.93, "longest_run": "Our DFT code, revPBE+D3 single point (30 atoms, 64 k-points, spin-polarised, light settings): 61 s on 4 vCPUs (Intel Xeon)"}, {"method": "rVV10", "program": "VASP 6.6.1", "values": {"volume": 15.21, "a": 3.886, "c": 30.229}, "magnetic_order": "none"}, {"method": "vdW-DF-cx", "program": "VASP 6.6.1", "values": {"volume": 14.55, "a": 3.832, "c": 29.729}, "magnetic_order": "none"}, {"method": "vdW-DF2", "program": "VASP 6.6.1", "values": {"volume": 16.11, "a": 3.961, "c": 30.814}, "magnetic_order": "none"}, {"method": "vdW-DF3-opt2", "program": "VASP 6.6.1", "values": {"volume": 14.71, "a": 3.843, "c": 29.87}, "magnetic_order": "none"}], "meta-GGAs": [{"method": "LAK", "program": "VASP 6.6.1", "values": {"volume": 15.4, "a": 3.907, "c": 30.265}, "magnetic_order": "antiferromagnetic"}, {"method": "MS2", "program": "VASP 6.6.1", "notes": ["In our tests on magnetic metals, MS2's runs in VASP on one structure settled in states up to 0.17 eV per atom apart."], "values": {"volume": 14.77, "a": 3.855, "c": 29.803}, "magnetic_order": "antiferromagnetic"}, {"method": "revTPSS", "program": "VASP 6.6.1", "values": {"volume": 14.73, "a": 3.844, "c": 29.89}, "magnetic_order": "none"}, {"method": "r²SCAN", "program": "our DFT code", "values": {"volume": 14.78, "a": 3.846, "c": 29.985}, "magnetic_order": "antiferromagnetic", "vCPU_hours": 9.0, "longest_run": "Our DFT code, r²SCAN relaxation (30 atoms, 196 k-points, spin-polarised, 7 steps): 12 min on 32 vCPUs (Intel Xeon)"}, {"method": "r²SCAN", "program": "VASP 6.6.1", "values": {"volume": 14.8, "a": 3.849, "c": 29.969}, "magnetic_order": "antiferromagnetic"}, {"method": "r²SCAN+D3", "program": "our DFT code", "values": {"volume": 14.58, "a": 3.83, "c": 29.825}, "magnetic_order": "antiferromagnetic", "vCPU_hours": 8.7, "longest_run": "Our DFT code, r²SCAN+D3 relaxation (30 atoms, 196 k-points, spin-polarised, 8 steps): 11 min on 32 vCPUs (AMD EPYC)"}, {"method": "r²SCAN+D4", "program": "our DFT code", "values": {"volume": 14.65, "a": 3.835, "c": 29.871}, "magnetic_order": "antiferromagnetic", "vCPU_hours": 12, "longest_run": "Our DFT code, r²SCAN+D4 relaxation (30 atoms, 196 k-points, spin-polarised, 8 steps): 17 min on 32 vCPUs (Intel Xeon)"}, {"method": "r²SCAN+rVV10", "program": "our DFT code", "values": {"volume": 14.55, "a": 3.829, "c": 29.78}, "magnetic_order": "antiferromagnetic", "vCPU_hours": 17, "longest_run": "Our DFT code, r²SCAN+rVV10 relaxation (30 atoms, 96 k-points, spin-polarised, 8 steps): 20 min on 32 vCPUs (Intel Xeon)"}, {"method": "SCAN", "program": "VASP 6.6.1", "values": {"volume": 14.73, "a": 3.849, "c": 29.824}, "magnetic_order": "antiferromagnetic"}], "functionals with a Hubbard U": [{"method": "r²SCAN+U", "program": "our DFT code", "values": {"volume": 14.88, "a": 3.863, "c": 29.902}, "magnetic_order": "antiferromagnetic", "vCPU_hours": 2.9, "longest_run": "Our DFT code, r²SCAN+U search for the lowest filling of the orbitals (15 atoms, 25 k-points, spin-polarised, light settings): 3.1 min on 4 vCPUs (AMD EPYC)"}], "hybrid functionals": [{"method": "B3LYP", "program": "our DFT code", "values": {"volume": 15.51, "a": 3.909, "c": 30.446}, "magnetic_order": "antiferromagnetic", "vCPU_hours": 404, "longest_run": "Our DFT code, B3LYP relaxation, unfinished (30 atoms, 32 k-points, spin-polarised): 10 h on 32 vCPUs (Intel Xeon)"}, {"method": "HSE06", "program": "our DFT code", "values": {"volume": 14.93, "a": 3.867, "c": 29.958}, "magnetic_order": "antiferromagnetic", "vCPU_hours": 648, "longest_run": "Our DFT code, HSE06 relaxation, unfinished (30 atoms, 32 k-points, spin-polarised): 10 h on 32 vCPUs (Intel Xeon)"}, {"method": "HSE06+D3", "program": "our DFT code", "values": {"volume": 14.38, "a": 3.825, "c": 29.489}, "magnetic_order": "antiferromagnetic", "vCPU_hours": 95, "longest_run": "Our DFT code, HSE06+D3 single point (15 atoms, 64 k-points): 65 min on 16 vCPUs (Intel Xeon)"}, {"method": "HSEsol", "program": "our DFT code", "values": {"volume": 14.4, "a": 3.818, "c": 29.629}, "magnetic_order": "antiferromagnetic", "vCPU_hours": 298, "longest_run": "Our DFT code, HSEsol relaxation (30 atoms, 32 k-points, spin-polarised, 8 steps): 6.4 h on 32 vCPUs (Intel Xeon)"}, {"method": "PBE0", "program": "our DFT code", "values": {"volume": 14.92, "a": 3.865, "c": 29.953}, "magnetic_order": "antiferromagnetic", "vCPU_hours": 407, "longest_run": "Our DFT code, PBE0 relaxation, unfinished (30 atoms, 32 k-points, spin-polarised): 10 h on 32 vCPUs (Intel Xeon)"}, {"method": "r²SCAN0", "program": "our DFT code", "values": {"volume": 14.68, "a": 3.844, "c": 29.8}, "magnetic_order": "antiferromagnetic", "vCPU_hours": 78, "longest_run": "Our DFT code, r²SCAN0 single point (15 atoms, 64 k-points): 69 min on 16 vCPUs (AMD EPYC)"}, {"method": "r²SCANh", "program": "our DFT code", "values": {"volume": 14.77, "a": 3.85, "c": 29.895}, "magnetic_order": "antiferromagnetic", "vCPU_hours": 210, "longest_run": "Our DFT code, r²SCANh relaxation (30 atoms, 32 k-points, spin-polarised, 9 steps): 4.4 h on 32 vCPUs (AMD EPYC)"}]}, "without_a_value": [{"methods": ["OFR2 in VASP"], "why": "Our set-up doesn't run it."}]}